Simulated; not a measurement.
{"formula": "La11Ni4Ge6", "space_group": "C2/m", "property": "electron–phonon coupling and superconductivity", "method": {"name": "An attempt at harmonic phonons and their coupling to the electrons by linear response in PBEsol, without spin–orbit coupling, and then at the isotropic Eliashberg equations, with an assumed μ* of 0.13, the conventional value (arXiv:cond-mat/9604124), which we take at the phonons' root mean square energy", "program": "dft", "known_error": "In our tests on 33 superconductors, which were without spin–orbit coupling, it missed the measured transition temperatures by a factor of about two on average, and 19 values of λ that are inferred from experiment by a factor of 1.4. Those runs had passed the checks that this one failed."}, "notes": ["It's in PBEsol since the DFT code's linear response in r²SCAN, as we've set it up, could have outlasted the time that we give a run."], "caution": "Some of these results are doubtful; see the notes after them.", "values": {"electron_phonon_coupling_lambda": null, "superconducting_temperature_K": null}, "structure": {"cell": {"a": 18.579, "b": 4.392, "c": 14.144, "beta": 105.93}, "sites": [["La", "2a", 0, 0, 0], ["La", "4i", 0.0948, 0, 0.284], ["La", "4i", 0.1448, 0, 0.8518], ["La", "4i", 0.2134, 0, 0.5992], ["La", "4i", 0.3367, 0, 0.9091], ["La", "4i", 0.4539, 0, 0.3774], ["Ni", "4i", 0.0595, 0, 0.475], ["Ni", "4i", 0.2468, 0, 0.05], ["Ge", "4i", 0.261, 0, 0.2339], ["Ge", "4i", 0.3714, 0, 0.5494], ["Ge", "4i", 0.486, 0, 0.1514]], "relaxed_in": "r²SCAN", "starting_structure": "a measured one from the Crystallography Open Database"}, "ground_state": {"method": "r²SCAN", "program": "dft", "energy_above_hull_meV_per_atom": 0, "magnetic_order": "none"}, "notes_on_the_results": {"notes": ["No value is given. It is a semimetal or a poor metal, with a plasma energy of 1.3 eV in PBEsol, whose few carriers depend too much on the functional and the mesh.", "The run's numbers follow all the same. They may be far off.", "The DFT code relaxed the crystal again in PBEsol, where its volume is 4.6% smaller. Linear response gave its harmonic phonons and their coupling to the electrons, on a mesh that stands for a supercell 11 Å wide. The electrons' smearing of 0.4 eV, with which the phonons were calculated, can hide a weak charge-density wave. For the sums over the Fermi surface, the phonons and their coupling were interpolated onto a much denser mesh.", "Coupling: λ = 0.59, with 0.67 states per eV per atom at PBEsol's Fermi level. The phonons that couple have a logarithmic mean of 8.0 meV and a root mean square of 10.6 meV, so λ⟨ω²⟩ = 67 meV². That product goes inversely as the mass of the atoms that move, so it weighs light atoms most, and compares the strength of scattering only between crystals of like masses. The highest phonon is 24.4 meV.", "Phonons under 8.4 meV give half of λ. By wavevector, the 45% of the zone that couples most strongly gives half. The three lowest of the 63 branches give 26%. By the atoms that move, La gives 0.41, Ni gives 0.08 and Ge gives 0.11.", "Transition: the isotropic Eliashberg equations give 1.2 K with an assumed repulsion of μ* = 0.13 at the phonons' root mean square energy, 1.9 K with 0.10 and 0.77 K with 0.16. McMillan's formula gives 1.4 K, and Allen and Dynes's 1.5 K.", "The anisotropic equations, which let the gap vary over the Fermi surface as it can in a clean crystal, and follow the density of states away from the Fermi level, give 1.3 K. At a quarter of that temperature, the middle 90% of the states at the Fermi level have gaps of 0.15 to 0.22 meV, a spread of 38% of their mean.", "The coupling makes the electrons 1 + λ = 1.59 times as heavy, and with that their heat capacity over the temperature is γ = 52.70 mJ/(mol K²) per formula unit. The bands alone give a plasma energy of E = 1.3 eV and a Fermi speed of v = 0.16 × 10⁶ m/s, in the mean over directions. Without defects, the London penetration depth is then ħc√(1 + λ)/E = 186 nm. Mitrović's fit gives a superconducting gap of Δ = 0.19 meV for the isotropic transition, and so a coherence length of ħv/(πΔ(1 + λ)) = 112 nm.", "With an eighth of the points on the mesh for the Fermi surface, λ comes out 4% lower, and the transition 0.1 K lower. The density of states on the mesh for the Fermi surface is 3% above the converged one, so λ is probably about as much too high. The figure that is given for the states at the Fermi level is the converged one, and not the mesh's. The phonons' own mesh wasn't refined. The phonons were calculated directly at none of the wavevectors that would double the primitive cell, so an instability there could be missed."]}, "run_times": {"this_property": ["PBEsol single point (21 atoms, 24 k-points): 23 s on 4 vCPUs (Intel Xeon).", "PBEsol single point (21 atoms, 192 k-points): 22 s on 16 vCPUs (AMD EPYC).", "PBEsol relaxation (21 atoms, 80 k-points, 5 steps): 25 s on 16 vCPUs (AMD EPYC).", "PBEsol DFPT electron–phonon coupling with its ground state, Boltzmann resistivity and Eliashberg equations (21 atoms, 81 k-points, 3-point q-mesh, 1,536-point fine k- and q-mesh): 2.9 h on 60 vCPUs (Intel Xeon).", "Together these used 172 vCPU-hours."]}}